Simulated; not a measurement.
{"formula": "SrPd2As2", "space_group": "I4/mmm", "property": "electric field gradients and quadrupole couplings", "method": {"name": "r²SCAN", "program": "dft", "known_error": "In our tests on 74 crystals, 83 quadrupole couplings of various elements lay typically 10% from the measured ones, and within 25% four times in five, though small ones can be far off."}, "notes": ["The gradients are for atoms at rest. Vzz is the tensor's principal value of largest size. A coupling is the size of eQVzz/h, for the isotope's tabulated quadrupole moment Q (Stone, IAEA, INDC(NDS)-0833, 2021)."], "caution": "Some of these results are doubtful; see the notes after them.", "values": {"sites": {"Sr": {"Vzz_1e21_V_per_m2": -1.18, "asymmetry": 0.0, "isotope": "87Sr", "quadrupole_coupling_size_MHz": 8.73, "highest_NQR_line_MHz": 1.45}, "Pd": {"Vzz_1e21_V_per_m2": null}, "As": {"Vzz_1e21_V_per_m2": 13.9, "asymmetry": 0.0, "Vzz_axis": "along c (towards a neighbouring As)", "isotope": "75As", "quadrupole_coupling_size_MHz": 105, "highest_NQR_line_MHz": 52.4}}}, "structure": {"cell": {"a": 4.395, "c": 10.291}, "sites": [["Sr", "2a", 0, 0, 0], ["Pd", "4d", 0, 0.5, 0.25], ["As", "4e", 0, 0, 0.3766]], "relaxed_in": "r²SCAN", "starting_structure": "a calculated one from the Materials Project"}, "ground_state": {"method": "r²SCAN", "program": "dft", "energy_above_hull_meV_per_atom": 1, "magnetic_order": "none"}, "notes_on_the_results": {"notes": ["In 10²¹ V/m², Vzz comes out as +2.33 (asymmetry 0.00) at Pd. That isn't given as a value, since it's what is left of large parts that cancel, on which our codes have disagreed.", "By Löwdin's projections, As's p orbital along the axis of Vzz holds 1.02 electrons, and the two across it 1.28 each on average. These counts move charge from anions to cations, so they compare only between sites with like neighbours, and to about 0.03 electron. They can explain a change of tens of percent in a gradient, but no smaller one.", "At Sr, a coarser mesh of k-points may change the gradient by up to a quarter, or by 0.04 × 10²¹ V/m² where it is small."]}, "run_times": {"this_property": ["r²SCAN single point with electric field gradients, 2 runs (5 atoms): 19 s (2,025 k-points) and 31 s (4,000 k-points) on 4 vCPUs (AMD EPYC).", "r²SCAN single point (5 atoms, 864 k-points): 16 s on 4 vCPUs (AMD EPYC).", "Together these used 4.4 vCPU-minutes."]}}